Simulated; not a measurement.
{"material": "amorphous Si₅₇Al₄₃ oxynitride with 10% N", "family": "silicate glasses and oxynitrides", "design": {"base": "Al", "second": "Si", "second_percent": 57, "third": null, "third_percent": 0, "fourth": null, "fourth_percent": 0, "nitrogen": 10}, "nominal_atomic_percent": {"Al": 15.93, "N": 6.3, "O": 56.67, "Si": 21.11}, "method": "One cell of this glass, which learned potentials quenched from the melt and DFT then relaxed. One cell's values scatter about the glass's. Springs kept the hot anions from pairing. So fast a quench leaves more disorder than a real glass has, and the composition may really crystallise or unmix. VASP then calculated the cells in r²SCAN+rVV10 at one k-point, without spin. A cell counts as relaxed if no force is over 0.15 eV/Å. A learned potential proposes how the ions follow a strain or a field, and directions in which it slides are pinned. That can leave one cell's modulus a fifth too high. The moduli are Voigt's averages, an upper bound. Neighbours are counted within 1.32 times the cation's usual distance to its three nearest anions, and their means are over the cations. The mean bond length averages each kind of bond's median. The formation energy is from the elements' crystals and molecules, whose runs had their own cutoff and k-meshes, with no correction. The electrons' responses are plain r²SCAN's. The spectrum is of independent electrons on a finer mesh, with the empty bands raised by HSE06's shift. Tauc's line is fitted where α is 30,000 to 200,000 per cm, and no gap is given where it ends well below the cells' lowest transitions. The index is at 633 nm, from ε∞ in a finite field, with that spectrum's dispersion.", "check_against_measurements": {"summary": "Against measurements on dense films and bulk glasses of oxides and oxynitrides, this method's mean error, and its root-mean-square error in a change, were: density 1% low and 5% (45 cases); Young's modulus 18% low and 21% (29 cases); index 1% high and 3% (34 cases); dielectric constant κ 3% low and 37% (76 cases); Tauc gap 13% low and 23% (31 cases, and 1 with no value). Over amorphous materials of all sorts, they were 1% high and 2% for 50 bond lengths, and 1% high and 13% for 53 coordination numbers. No formation energy or thermal conductivity was compared.", "properties": {"density": {"bar": "met", "least_change_taken_as_resolved": "12%"}, "Young's modulus": {"bar": "missed, with an error in a change of 21% (23% among films), against a bar of 11% and 64% for predicting no change", "least_change_taken_as_resolved": "26%"}, "refractive index": {"bar": "missed, with an error in a change of 4.1% among films, against a bar of 3.5% and 19% for predicting no change", "least_change_taken_as_resolved": "7%"}, "dielectric constant κ": {"bar": "missed, with an error in a change of 37% (45% among films), against a bar of 15% and 90% for predicting no change", "least_change_taken_as_resolved": "45%"}, "Tauc gap": {"bar": "missed, with an error in a change of 23%, against a bar of 9% and 39% for predicting no change", "least_change_taken_as_resolved": "26%"}, "mean bond length": {"bar": "missed, with an error in a change of 2.7% among films, against a bar of 2% and 22% for predicting no change", "least_change_taken_as_resolved": "4%"}, "mean coordination number": {"bar": "missed, with an error in a change of 13% (15% among films), against a bar of 10% and 69% for predicting no change", "least_change_taken_as_resolved": "17%"}}}, "atoms_in_the_cell": {"Al": 16, "N": 6, "O": 57, "Si": 21}, "density_g_per_cm3": 2.648, "youngs_modulus_gpa": 97.033, "mean_coordination": 4.189, "mean_bond_length_angstrom": 1.714, "formation_energy_ev_per_atom": -2.832, "static_dielectric_constant": 6.023, "refractive_index": 1.598, "tauc_gap_ev": 6.195, "bulk_modulus_gpa": 59.437, "shear_modulus_gpa": 39.512, "electronic_dielectric_constant": 2.518, "hse06_gap_between_levels_at_gamma_ev": 5.257, "failures": [], "structure_from_the_learned_potential": {"cubic_cell_side_angstrom": 10.828, "positions_angstrom": {"Al": [[9.49, 3.753, 8.962], [10.514, 9.351, 3.884], [3.519, 7.941, 0.864], [10.204, 5.592, 7.188], [9.808, 0.565, 1.46], [10.38, 6.115, 3.963], [6.309, 9.361, 6.012], [4.835, 4.221, 8.196], [2.0, 5.18, 6.179], [5.514, 6.127, 5.852], [9.915, 2.873, 3.219], [8.702, 8.182, 5.622], [8.124, 7.635, 8.146], [3.085, 9.358, 3.675], [4.296, 4.203, 10.802], [9.898, 6.597, 10.353]], "N": [[2.574, 4.214, 10.156], [2.931, 3.659, 7.511], [1.331, 9.904, 3.286], [5.273, 7.777, 0.367], [6.867, 7.257, 2.585], [5.676, 5.248, 4.16]], "O": [[9.364, 7.132, 1.111], [1.939, 10.721, 9.373], [5.137, 7.995, 6.06], [4.938, 5.492, 9.732], [2.43, 4.547, 4.56], [8.995, 2.893, 4.647], [5.73, 0.059, 6.46], [6.909, 3.537, 2.536], [9.42, 5.555, 8.965], [7.666, 8.878, 6.977], [5.807, 5.122, 7.157], [3.329, 6.382, 6.488], [2.608, 1.566, 2.726], [3.19, 8.949, 7.694], [0.272, 5.481, 0.053], [1.226, 10.462, 6.848], [5.306, 3.13, 9.696], [10.166, 1.419, 6.526], [8.506, 5.606, 3.094], [9.344, 7.116, 6.957], [2.058, 4.396, 1.84], [7.338, 6.809, 5.299], [9.191, 10.68, 10.807], [4.7, 4.371, 1.624], [7.346, 9.452, 4.541], [4.155, 10.745, 3.929], [0.201, 5.634, 5.604], [6.684, 7.175, 8.896], [9.19, 10.158, 2.753], [1.104, 6.488, 3.2], [9.886, 10.263, 8.278], [0.357, 9.047, 10.416], [1.083, 5.299, 7.848], [3.396, 0.841, 7.666], [9.917, 9.761, 5.584], [0.836, 0.408, 0.96], [8.08, 3.031, 9.644], [3.051, 1.883, 5.339], [2.723, 8.534, 5.132], [6.522, 1.056, 8.811], [9.373, 3.875, 7.121], [10.819, 4.333, 3.317], [9.731, 7.773, 4.18], [4.821, 2.602, 3.626], [7.2, 0.981, 3.148], [0.0, 1.391, 2.973], [2.53, 6.642, 0.546], [8.968, 2.195, 1.741], [5.146, 2.526, 7.048], [4.193, 8.354, 2.58], [7.634, 1.933, 6.63], [0.315, 3.137, 9.048], [9.136, 8.131, 9.533], [6.53, 9.715, 1.983], [7.252, 5.867, 0.325], [2.783, 9.491, 0.696], [6.626, 1.697, 0.601]], "Si": [[6.707, 2.243, 9.9], [1.681, 3.981, 8.739], [7.069, 6.151, 3.847], [8.036, 6.473, 1.636], [5.741, 8.298, 1.9], [7.539, 10.228, 3.136], [3.52, 2.209, 6.834], [9.044, 2.553, 6.19], [1.356, 0.587, 2.596], [3.733, 1.464, 3.922], [7.326, 2.107, 1.992], [9.786, 9.621, 9.763], [6.286, 1.326, 7.226], [1.79, 5.229, 0.455], [1.575, 4.942, 3.263], [10.465, 10.694, 6.82], [5.393, 4.0, 3.028], [3.49, 7.995, 6.389], [6.035, 6.613, 10.226], [1.546, 10.084, 10.774], [2.456, 10.399, 7.88]]}}, "structure_relaxed_by_dft": {"cubic_cell_side_angstrom": 10.815, "positions_angstrom": {"Al": [[9.468, 3.746, 8.953], [10.505, 9.336, 3.881], [3.518, 7.928, 0.865], [10.182, 5.588, 7.184], [9.79, 0.566, 1.459], [10.365, 6.106, 3.956], [6.295, 9.345, 5.998], [4.816, 4.215, 8.183], [1.988, 5.174, 6.181], [5.566, 6.12, 5.857], [9.899, 2.877, 3.209], [8.695, 8.183, 5.615], [8.113, 7.634, 8.134], [3.082, 9.337, 3.671], [4.283, 4.197, 10.794], [9.879, 6.59, 10.339]], "N": [[2.562, 4.197, 10.148], [2.924, 3.651, 7.501], [1.333, 9.892, 3.289], [5.268, 7.762, 0.366], [6.863, 7.244, 2.58], [5.683, 5.241, 4.17]], "O": [[9.356, 7.143, 1.108], [1.939, 10.728, 9.367], [5.138, 7.966, 6.06], [4.92, 5.484, 9.718], [2.433, 4.541, 4.568], [8.977, 2.907, 4.634], [5.716, 0.063, 6.423], [6.907, 3.545, 2.535], [9.404, 5.548, 8.956], [7.65, 8.872, 6.967], [5.815, 5.107, 7.162], [3.299, 6.372, 6.518], [2.608, 1.562, 2.71], [3.194, 8.936, 7.703], [0.258, 5.47, 0.068], [1.226, 10.447, 6.846], [5.289, 3.124, 9.683], [10.164, 1.428, 6.502], [8.513, 5.601, 3.086], [9.34, 7.12, 6.951], [2.069, 4.397, 1.842], [7.346, 6.8, 5.294], [9.163, 10.669, 10.8], [4.705, 4.383, 1.625], [7.337, 9.43, 4.532], [4.161, 10.722, 3.906], [0.191, 5.619, 5.597], [6.676, 7.165, 8.88], [9.179, 10.143, 2.749], [1.113, 6.487, 3.205], [9.858, 10.262, 8.264], [0.356, 9.042, 10.391], [1.07, 5.282, 7.838], [3.404, 0.839, 7.653], [9.9, 9.752, 5.577], [0.828, 0.405, 0.964], [8.06, 3.018, 9.634], [3.048, 1.871, 5.322], [2.737, 8.525, 5.136], [6.498, 1.044, 8.794], [9.349, 3.877, 7.113], [10.814, 4.329, 3.306], [9.722, 7.762, 4.176], [4.825, 2.594, 3.616], [7.198, 0.985, 3.149], [10.807, 1.391, 2.976], [2.533, 6.631, 0.523], [8.959, 2.205, 1.731], [5.141, 2.531, 7.027], [4.189, 8.331, 2.581], [7.629, 1.922, 6.622], [0.303, 3.125, 9.03], [9.119, 8.123, 9.521], [6.523, 9.701, 1.977], [7.246, 5.857, 0.321], [2.785, 9.479, 0.694], [6.608, 1.69, 0.605]], "Si": [[6.684, 2.23, 9.887], [1.674, 3.967, 8.731], [7.07, 6.141, 3.839], [8.033, 6.469, 1.63], [5.734, 8.284, 1.894], [7.532, 10.216, 3.13], [3.515, 2.206, 6.818], [9.03, 2.558, 6.176], [1.349, 0.587, 2.601], [3.735, 1.456, 3.906], [7.318, 2.112, 1.99], [9.762, 9.616, 9.75], [6.272, 1.322, 7.205], [1.782, 5.22, 0.454], [1.583, 4.937, 3.266], [10.452, 10.688, 6.812], [5.389, 4.002, 3.032], [3.489, 7.973, 6.399], [6.023, 6.6, 10.208], [1.546, 10.076, 10.762], [2.459, 10.39, 7.878]]}}, "run_times": ["melt and quench on the learned potential PET-MAD-S 1.6 (with VASP's single points, to correct its pressure), 6 runs (100 to 105 atoms): 2,921 to 9,034 s each on 4 vCPUs (AMD EPYC, Intel Xeon).", "r²SCAN+rVV10 relaxation in VASP, 6 runs (100 to 105 atoms): 191 to 633 s each on 16 vCPUs (AMD EPYC, Intel Xeon).", "r²SCAN response to a field in VASP, 4 runs (100 to 105 atoms): 452 to 1,020 s each on 16 vCPUs (AMD EPYC, Intel Xeon).", "r²SCAN+rVV10 force constants in VASP, 4 runs (100 to 105 atoms): 398 to 772 s each on 16 vCPUs (AMD EPYC, Intel Xeon).", "r²SCAN+rVV10 elastic constants in VASP, 6 runs (100 to 105 atoms): 621 to 1,071 s each on 16 vCPUs (AMD EPYC, Intel Xeon).", "HSE06 levels in VASP, 4 runs (100 to 105 atoms): 86 to 143 s each on 16 vCPUs (AMD EPYC, Intel Xeon).", "r²SCAN optical spectrum in VASP, 4 runs (100 to 105 atoms): 344 to 538 s each on 16 vCPUs (AMD EPYC, Intel Xeon)."]}